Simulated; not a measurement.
{"formula": "Na2AuSb", "space_group": "Cmcm", "property": "point defect", "of": {"defect": "Eu on Na's site"}, "method": {"name": "HSE06 supercell at one k-point, with the atoms held where r²SCAN+rVV10 left them after a search in PBEsol, and corrected for its size", "program": "VASP 6.6.1, with our DFT code for the band gap and the permittivities, and pydefect 0.10.1 for the correction", "known_error": "Levels of a 4f shell weren't checked against measurement, but in r²SCAN Eu's lay 1.1 and 2.9 eV nearer the valence band, in two crystals, than an empirical model of spectra puts them."}, "notes": ["Charges from +2 to 0 were calculated, in a supercell of 48 atoms whose images lie 10.9 Å apart. There, at one mean-value k-point, away from Γ, VASP relaxed ten defect structures with PBEsol, and then, with r²SCAN+rVV10, the best at each charge that the defect held. A relaxation stops, often at its first step in the second functional, once it is predicted to gain under 4 meV more in the first or 8 meV in the second, and that gain is counted. One that runs out of steps may have up to 50 meV left. The size correction (after Kumagai and Oba) uses a static permittivity of 11 to 29 by axis.", "Each charge's spin was set by Hund's rule.", "The remaining notes are on the crystal's structure and ground state.", "Without spin–orbit coupling, a narrow gap in r²SCAN+rVV10 of a compound of Sb, Te, Hg or Tl can be too wide as well as too narrow.", "With spin–orbit coupling a gap in r²SCAN+rVV10 is usually too narrow, so it needn't be nearer the real one than the gap without."], "caution": "Some of these results are doubtful; see the notes after them.", "structure": {"cell": {"a": 9.181, "b": 7.519, "c": 5.82}, "sites": [["Na", "8g", 0.1784, 0.3365, 0.25], ["Au", "4a", 0, 0, 0], ["Sb", "4c", 0, 0.7019, 0.25]], "relaxed_in": "r²SCAN+rVV10", "starting_structure": "a measured one from the Crystallography Open Database"}, "values": {"stable_charges": null, "transition_levels": null}, "ground_state": {"method": "r²SCAN+rVV10", "program": "our DFT code", "energy_above_hull_meV_per_atom": 0, "magnetic_order": "none"}, "notes_on_the_results": {"notes": ["VASP then ran HSE06 on three of the defect's structures and on the perfect cell, with the atoms held. Those are the states that were stable in r²SCAN or might become so, with any other spin that lay lowest in PBEsol but that neither of the two could hold, and the hybrid hasn't tested any other charge. The valence-band top is the perfect cell's highest level, moved by r²SCAN's step from its k-point to the true top, and the gap of 0.7 eV is HSE06's by our DFT code. These values leave out spin–orbit coupling, which narrows the ground state's gap by 0.15 eV.", "Its levels in HSE06 aren't settled, since not every run finished soundly.", "Counting from the valence-band top, the study from r²SCAN+rVV10's energies, in the same gap, has (+1/0) not settled.", "These further numbers aren't settled. By HSE06's own states, at +2 and +1, the charge is +1 throughout the gap."]}, "run_times": {"this_property": ["Our DFT code, r²SCAN single point, 2 runs (8 atoms): 9 s (48 k-points) and 17 s (192 k-points) on 4 vCPUs (Intel Xeon).", "Our DFT code, r²SCAN single point with band energies, 2 runs (8 atoms, 120 k-points): 19 s (bands at 64 k-points) and 23 s (bands at 118 k-points) on 4 vCPUs (AMD EPYC).", "Our DFT code, HSE06 single point with band energies (8 atoms, 105 k-points, bands at 7 k-points): 1.9 min on 16 vCPUs (AMD EPYC).", "Our DFT code, r²SCAN single point with band energies (8 atoms, 108 k-points, bands at 4 k-points): 11 s on 4 vCPUs (AMD EPYC).", "Our DFT code, r²SCAN DFPT Γ-point phonons, permittivity and Born charges with their ground state (8 atoms, 192 k-points, 1,200-point k-mesh for the density and further k-points of its own for the field's response): 1.8 min on 16 vCPUs (AMD EPYC).", "pydefect, finite-size charge corrections, 9 runs: 2 to 3 s each on 4 vCPUs, summing to 22 s.", "Its runs, timed or not, include those on the perfect crystal, and the semilocal search for the defect's structures."]}}